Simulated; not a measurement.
{"formula": "CsHgGeSe3", "space_group": "C2/m", "property": "vacancy", "of": {"defect": "Ge vacancy", "charge": 0}, "method": {"name": "r²SCAN+rVV10 supercell, relaxed in a fixed cell", "program": "dft", "known_error": "In 25 pure metals the vacancy's energy was 0.3 eV from the measured one on average and up to 1.1 eV off, and five vacancies other than O's in compounds with a gap were 0.2 to 1.1 eV too low; no alloy or metallic compound was checked, and of magnetic compounds only two oxides, whose O vacancies were 0.3 and 0.9 eV too high."}, "notes": ["Only the neutral defect was calculated, though in a crystal with a gap a charged one may cost less.", "The values leave out spin–orbit coupling.", "The remaining notes are on the crystal's structure and ground state.", "The gap in r²SCAN+rVV10 is typically 20 to 30% too narrow, by our tests."], "values": {"formation_energy_with_its_atom_put_in_its_element_eV": null, "element_as": null, "change_of_net_moment_muB": null}, "structure": {"cell": {"a": 12.813, "b": 7.659, "c": 8.173, "beta": 106.6}, "sites": [["Cs", "4i", 0.1666, 0, 0.7245], ["Hg", "4g", 0, 0.2596, 0], ["Ge", "4i", 0.4963, 0, 0.6479], ["Se", "4i", 0.3386, 0, 0.1425], ["Se", "8j", 0.1, 0.2427, 0.313]], "relaxed_in": "r²SCAN+rVV10", "starting_structure": "a calculated one from the Alexandria database"}, "ground_state": {"method": "r²SCAN+rVV10", "program": "dft", "energy_above_hull_meV_per_atom": 39, "magnetic_order": "none"}, "notes_on_the_results": {"notes": ["Its energy isn't settled. Of the 57 atoms over 5.0 Å away, it moves 33 by more than the 0.5 Å that is allowed. The largest such move is Hg's 1.16 Å, so the supercell may be too small for it, or the crystal unstable. In a supercell of 72 atoms that repeats every 12.8 Å, the calculation gave 1.51 eV for the vacancy, against Ge (space group Fd-3m). A lone vacancy's energy in this crystal may be very different, so nothing here counts as a value. A learned potential (PET-OMat) gave DFT its first guess. Four further starting structures for DFT had a new bond between two of the vacancy's anions, or one anion moved into the empty site. Those gave no clearly lower form."]}, "run_times": {"this_property": ["The learned potential PET-OMat, relaxations of a supercell with a vacancy (71 atoms, 1 defect position): 2.1 min on 16 vCPUs (Intel Xeon).", "r²SCAN+rVV10 relaxation in a fixed cell, 8 runs (3 k-points): from 33 s (71 atoms, 7 steps) to 4.5 min (71 atoms, 14 steps) on 16 vCPUs, summing to 18 min.", "r²SCAN+rVV10 single point, 16 runs (71 atoms): from 27 s to 2.2 min (both of those: 3 k-points, spin-polarised) on 16 vCPUs, summing to 16 min.", "r²SCAN+rVV10 single point (12 atoms, 72 k-points): 30 s on 4 vCPUs (Intel Xeon).", "Together these used 9.6 vCPU-hours.", "Its runs, timed or not, include those on the perfect crystal, but not any shared ones behind its element's energy."]}}